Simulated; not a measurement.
{"series": "The ions of VH₄₋ₙ(vinyl)ₙ, in the gas", "what_changes": "the number of H ligands that vinyl replaces, n", "about": "These values are gathered from the members' own records, and the series may have further members that aren't given here. A pair of members is compared in the methods that have both. The methods disagree on it if two put it in opposite orders, each by more than any stated margin, and it's otherwise too close to tell if one is within that margin. Signs are counted likewise. A percentage is null where the mean size is within the margin. Agreement between methods doesn't show that they're right.", "quantities": [{"quantity": "the vertical ionisation energy, in eV", "methods_and_checks": ["Single points in PySCF, in a triple-zeta basis with diffuse functions (quadruple zeta for CCSD(T)), on ωB97X-D3(BJ) structures, with a shared spin–orbit shift and, unless the value is vertical, zero-point energy. A member may never have been made. The check that follows covers only the members that are marked as within it. On 24 measured vertical ionisation energies of transition metals' compounds (d⁰ and d¹⁰ halides and oxides, metallocenes and two carbonyls), ωB97M-V is off by a mean of 0.22 eV (2.3%), which passes the limit of 5% that was set beforehand, as do its trends."], "members": [{"member": "VH4", "ωB97M-V": 9.45, "PBE0-D3(BJ)": 9.49, "r²SCAN-D4": 9.34, "B2GP-PLYP-D3(BJ)": 9.2, "CCSD(T)": 9.18}, {"member": "VH(vinyl)3", "note": "VH(vinyl)3 has 2 further V–C contacts at a bonding distance (2.23, 2.31 Å) and 2 further V–H contacts at a bonding distance (1.90, 2.03 Å).", "ωB97M-V": 7.16, "PBE0-D3(BJ)": 7.06, "r²SCAN-D4": 6.8, "B2GP-PLYP-D3(BJ)": 6.53, "CCSD(T)": 6.87}, {"member": "V(vinyl)4", "ωB97M-V": 7.42, "PBE0-D3(BJ)": 7.26, "r²SCAN-D4": 6.9, "B2GP-PLYP-D3(BJ)": 6.79}], "agreement": {"margin": 0.05, "all methods": {"on_each_member's_sign": {"agree": 3, "disagree": 0}, "on_each_pair's_order": {"agree": 3, "disagree": 0}}, "PBE0-D3(BJ) against ωB97M-V": {"on_each_member's_sign": {"agree": 3, "disagree": 0}, "on_each_pair's_order": {"agree": 3, "disagree": 0}, "mean_difference": -0.0733, "mean_absolute_difference_as_percent_of_the_mean_size": 1.2, "mean_absolute_difference_in_changes_between_members_as_percent_of_their_mean_size": 8.7}, "r²SCAN-D4 against ωB97M-V": {"on_each_member's_sign": {"agree": 3, "disagree": 0}, "on_each_pair's_order": {"agree": 3, "disagree": 0}, "mean_difference": -0.33, "mean_absolute_difference_as_percent_of_the_mean_size": 4.1, "mean_absolute_difference_in_changes_between_members_as_percent_of_their_mean_size": 17.9}, "B2GP-PLYP-D3(BJ) against ωB97M-V": {"on_each_member's_sign": {"agree": 3, "disagree": 0}, "on_each_pair's_order": {"agree": 3, "disagree": 0}, "mean_difference": -0.503, "mean_absolute_difference_as_percent_of_the_mean_size": 6.3, "mean_absolute_difference_in_changes_between_members_as_percent_of_their_mean_size": 16.6}, "CCSD(T) against ωB97M-V": {"on_each_member's_sign": {"agree": 2, "disagree": 0}, "on_each_pair's_order": {"agree": 1, "disagree": 0}, "mean_difference": -0.28, "mean_absolute_difference_as_percent_of_the_mean_size": 3.4, "mean_absolute_difference_in_changes_between_members_as_percent_of_their_mean_size": 0.9}}}, {"quantity": "the adiabatic ionisation energy, in eV", "methods_and_checks": ["Single points in PySCF, in a triple-zeta basis with diffuse functions (quadruple zeta for CCSD(T)), on ωB97X-D3(BJ) structures, with a shared spin–orbit shift and, unless the value is vertical, zero-point energy. A member may never have been made. Each ion has the lowest form that any start reached. Other isomers weren't searched for, and may lie lower. The check that follows covers only the members that are marked as within it. On 23 measured adiabatic ionisation energies of transition metals' compounds (small oxides, carbonyls, Cp compounds and three monofluorides), ωB97M-V is off by a mean of 0.22 eV (2.9%), which passes the limit of 5% that was set beforehand, as do its trends."], "members": [{"member": "VH4", "note": "VH4⁺ has 2 new H–H contacts at a bonding distance (0.83 Å). So this value isn't comparable with an intact ion's. In the reference determinant of CCSD(T), VH4⁺ is a mixture of spins (⟨S²⟩ is 2.22, against 2.00 for a pure triplet), which makes CCSD(T) and B2GP-PLYP-D3(BJ) less sure.", "ωB97M-V": 6.44, "PBE0-D3(BJ)": 6.47, "r²SCAN-D4": 6.89, "B2GP-PLYP-D3(BJ)": 6.43, "CCSD(T)": 6.76}, {"member": "VH(vinyl)3", "note": "VH(vinyl)3 has 2 further V–C contacts at a bonding distance (2.23, 2.31 Å) and 2 further V–H contacts at a bonding distance (1.90, 2.03 Å). VH(vinyl)3⁺ has 1 new V–C contact at a bonding distance (2.37 Å), 1 new C–H contact at a bonding distance (1.15 Å) and 1 new C–C contact at a bonding distance (1.40 Å). So this value isn't comparable with an intact ion's.", "ωB97M-V": 4.1, "PBE0-D3(BJ)": 3.93, "r²SCAN-D4": 4.26, "B2GP-PLYP-D3(BJ)": 4.3, "CCSD(T)": 4.4}, {"member": "V(vinyl)4", "note": "V(vinyl)4⁺ has 4 new V–C contacts at a bonding distance (2.29, 2.32, 2.37, 2.38 Å), 2 new V–H contacts at a bonding distance (2.03, 2.07 Å) and 1 new C–C contact at a bonding distance (1.46 Å). So this value isn't comparable with an intact ion's.", "ωB97M-V": 4.67, "PBE0-D3(BJ)": 4.61, "r²SCAN-D4": 4.72, "B2GP-PLYP-D3(BJ)": 4.96}], "agreement": {"margin": 0.05, "all methods": {"on_each_member's_sign": {"agree": 3, "disagree": 0}, "on_each_pair's_order": {"agree": 3, "disagree": 0}}, "PBE0-D3(BJ) against ωB97M-V": {"on_each_member's_sign": {"agree": 3, "disagree": 0}, "on_each_pair's_order": {"agree": 3, "disagree": 0}, "mean_difference": -0.0667, "mean_absolute_difference_as_percent_of_the_mean_size": 1.7, "mean_absolute_difference_in_changes_between_members_as_percent_of_their_mean_size": 8.5}, "r²SCAN-D4 against ωB97M-V": {"on_each_member's_sign": {"agree": 3, "disagree": 0}, "on_each_pair's_order": {"agree": 3, "disagree": 0}, "mean_difference": 0.22, "mean_absolute_difference_as_percent_of_the_mean_size": 4.3, "mean_absolute_difference_in_changes_between_members_as_percent_of_their_mean_size": 17.1}, "B2GP-PLYP-D3(BJ) against ωB97M-V": {"on_each_member's_sign": {"agree": 3, "disagree": 0}, "on_each_pair's_order": {"agree": 3, "disagree": 0}, "mean_difference": 0.16, "mean_absolute_difference_as_percent_of_the_mean_size": 3.3, "mean_absolute_difference_in_changes_between_members_as_percent_of_their_mean_size": 12.8}, "CCSD(T) against ωB97M-V": {"on_each_member's_sign": {"agree": 2, "disagree": 0}, "on_each_pair's_order": {"agree": 1, "disagree": 0}, "mean_difference": 0.31, "mean_absolute_difference_as_percent_of_the_mean_size": 5.9, "mean_absolute_difference_in_changes_between_members_as_percent_of_their_mean_size": 0.9}}}, {"quantity": "the adiabatic electron affinity, in eV", "methods_and_checks": ["Single points in PySCF, in a triple-zeta basis with diffuse functions (quadruple zeta for CCSD(T)), on ωB97X-D3(BJ) structures, with a shared spin–orbit shift and, unless the value is vertical, zero-point energy. A member may never have been made. Each ion has the lowest form that any start reached. Other isomers weren't searched for, and may lie lower. The check that follows covers only the members that are marked as within it. On 36 measured adiabatic electron affinities of transition metals' compounds (mostly oxides and carbonyls, with only two halides), ωB97M-V is off by a mean of 0.20 eV (9.8%), which passes the limit of 12% that was set beforehand, as do its trends."], "members": [{"member": "VH4", "ωB97M-V": 2.55, "PBE0-D3(BJ)": 2.5, "r²SCAN-D4": 2.38, "B2GP-PLYP-D3(BJ)": 2.43, "CCSD(T)": 2.44}, {"member": "VH(vinyl)3", "note": "VH(vinyl)3 has 2 further V–C contacts at a bonding distance (2.23, 2.31 Å) and 2 further V–H contacts at a bonding distance (1.90, 2.03 Å). VH(vinyl)3⁻ has 2 stretched or broken V–H bonds (3.18 Å). So this value isn't comparable with an intact ion's.", "ωB97M-V": 2.13, "PBE0-D3(BJ)": 1.98, "r²SCAN-D4": 1.77, "B2GP-PLYP-D3(BJ)": 1.78, "CCSD(T)": 1.84}, {"member": "V(vinyl)4", "ωB97M-V": 2.25, "PBE0-D3(BJ)": 2.07, "r²SCAN-D4": 1.92, "B2GP-PLYP-D3(BJ)": 1.84}], "agreement": {"margin": 0.05, "all methods": {"on_each_member's_sign": {"agree": 3, "disagree": 0}, "on_each_pair's_order": {"agree": 3, "disagree": 0}}, "PBE0-D3(BJ) against ωB97M-V": {"on_each_member's_sign": {"agree": 3, "disagree": 0}, "on_each_pair's_order": {"agree": 3, "disagree": 0}, "mean_difference": -0.127, "mean_absolute_difference_as_percent_of_the_mean_size": 5.5, "mean_absolute_difference_in_changes_between_members_as_percent_of_their_mean_size": 31.0}, "r²SCAN-D4 against ωB97M-V": {"on_each_member's_sign": {"agree": 3, "disagree": 0}, "on_each_pair's_order": {"agree": 3, "disagree": 0}, "mean_difference": -0.287, "mean_absolute_difference_as_percent_of_the_mean_size": 12.4, "mean_absolute_difference_in_changes_between_members_as_percent_of_their_mean_size": 45.2}, "B2GP-PLYP-D3(BJ) against ωB97M-V": {"on_each_member's_sign": {"agree": 3, "disagree": 0}, "on_each_pair's_order": {"agree": 3, "disagree": 0}, "mean_difference": -0.293, "mean_absolute_difference_as_percent_of_the_mean_size": 12.7, "mean_absolute_difference_in_changes_between_members_as_percent_of_their_mean_size": 69.0}, "CCSD(T) against ωB97M-V": {"on_each_member's_sign": {"agree": 2, "disagree": 0}, "on_each_pair's_order": {"agree": 1, "disagree": 0}, "mean_difference": -0.2, "mean_absolute_difference_as_percent_of_the_mean_size": 8.5, "mean_absolute_difference_in_changes_between_members_as_percent_of_their_mean_size": 42.9}}}, {"quantity": "the peak of the total cross section for ionisation by electrons, in Å²", "methods_and_checks": ["The binary-encounter-Bethe (BEB) model, on PySCF's Hartree–Fock orbitals with its threshold moved to DFT's ionisation energy, or on G₀W₀'s levels from ωB97X-D3(BJ). Both have core potentials beyond Ne. On 1 measured peak cross section of a transition metal's compound, BEB on Hartree–Fock's levels is off by 0.30 Å² (2.0%), but that is too few to judge."], "members": [{"member": "VH4", "BEB on Hartree–Fock's levels": 5.49, "BEB on G₀W₀'s levels": 5.93}, {"member": "VH(vinyl)3", "note": "VH(vinyl)3 has 2 further V–C contacts at a bonding distance (2.23, 2.31 Å) and 2 further V–H contacts at a bonding distance (1.90, 2.03 Å).", "BEB on Hartree–Fock's levels": 18.7, "BEB on G₀W₀'s levels": 21.1}, {"member": "V(vinyl)4", "BEB on Hartree–Fock's levels": 23.3, "BEB on G₀W₀'s levels": 26.4}], "agreement": {"BEB on G₀W₀'s levels against BEB on Hartree–Fock's levels": {"on_each_member's_sign": {"agree": 3, "disagree": 0}, "on_each_pair's_order": {"agree": 3, "disagree": 0}, "mean_difference": 1.98, "mean_absolute_difference_as_percent_of_the_mean_size": 12.5, "mean_absolute_difference_in_changes_between_members_as_percent_of_their_mean_size": 14.9}}}, {"quantity": "the mean static electronic polarisability, in Å³", "methods_and_checks": ["ωB97M-V without its VV10 term, in PySCF, with all electrons in x2c-TZVPPall and diffuse functions. The polarisability is the electronic part alone, from the dipole in small static fields. The check that follows covers only the members that are marked as within it. On 16 measured polarisabilities (of hydrides, halides, three metallocenes and OsO4), ωB97M-V is off by a mean of 0.31 Å³ (3.6%), which passes the limit of 6% that was set beforehand, as do its trends."], "members": [{"member": "VH4", "ωB97M-V": 6.74}, {"member": "VH(vinyl)3", "note": "VH(vinyl)3 has 2 further V–C contacts at a bonding distance (2.23, 2.31 Å) and 2 further V–H contacts at a bonding distance (1.90, 2.03 Å).", "ωB97M-V": 16.8}, {"member": "V(vinyl)4", "ωB97M-V": 22.1}]}]}